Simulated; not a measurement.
{"formula": "AgTiVO5", "space_group": "C2/c", "property": "electric field gradients and quadrupole couplings", "method": {"name": "r²SCAN", "program": "dft", "known_error": "In our tests on 74 crystals, 83 quadrupole couplings of various elements lay typically 10% from the measured ones, and within 25% four times in five, though small ones can be far off."}, "notes": ["The gradients are for atoms at rest. Vzz is the tensor's principal value of largest size. A coupling is the size of eQVzz/h, for the isotope's tabulated quadrupole moment Q (Stone, IAEA, INDC(NDS)-0833, 2021). A site's number counts its element's sites in the structure's order.", "The remaining notes are on the crystal's structure and ground state.", "r²SCAN puts Cu's and Ag's filled d levels too high, so such a compound's gap is typically 0.8 to 1.5 eV too narrow, and can close."], "caution": "Some of these results are doubtful; see the notes after them.", "values": {"sites": {"Ag": {"Vzz_1e21_V_per_m2": 7.42, "asymmetry": 0.57}, "Ti": {"Vzz_1e21_V_per_m2": -9.68, "asymmetry": 0.27, "isotope": "49Ti", "quadrupole_coupling_size_MHz": 57.8, "highest_NQR_line_MHz": 12.3}, "V": {"Vzz_1e21_V_per_m2": 1.29, "asymmetry": 0.2, "Vzz_axis": "at 37° to its shortest bond (to O)", "isotope": "51V", "quadrupole_coupling_size_MHz": 1.62, "highest_NQR_line_MHz": 0.345}, "O1": {"Vzz_1e21_V_per_m2": 2.23, "asymmetry": 0.42, "isotope": "17O", "quadrupole_coupling_size_MHz": 1.38, "highest_NQR_line_MHz": 0.402}, "O2": {"Vzz_1e21_V_per_m2": 2.03, "asymmetry": 0.85, "isotope": "17O", "quadrupole_coupling_size_MHz": 1.26, "highest_NQR_line_MHz": 0.341}, "O3": {"Vzz_1e21_V_per_m2": 2.7, "asymmetry": 0.82, "isotope": "17O", "quadrupole_coupling_size_MHz": 1.67, "highest_NQR_line_MHz": 0.454}}}, "structure": {"cell": {"a": 6.849, "b": 8.91, "c": 7.201, "beta": 113.61}, "sites": [["Ag", "4e", 0, 0.3223, 0.25], ["Ti", "4a", 0, 0, 0], ["V", "4e", 0, 0.6787, 0.25], ["O", "4e", 0, 0.061, 0.25], ["O", "8f", 0.0977, 0.2067, 0.6161], ["O", "8f", 0.1994, 0.4328, 0.9123]], "relaxed_in": "r²SCAN", "starting_structure": "a calculated one from the Alexandria database"}, "ground_state": {"method": "r²SCAN", "program": "dft", "energy_above_hull_meV_per_atom": 27, "magnetic_order": "none"}, "notes_on_the_results": {"notes": ["By Löwdin's projections, V's d orbitals hold 3.25 electrons, and dxy + dx²−y² − (dxz + dyz)/2 − dz² is +0.03, with z along the axis of Vzz. These counts move charge from anions to cations, so they compare only between sites with like neighbours, and to about 0.03 electron. A positive imbalance makes Vzz more positive, but uneven p orbitals, which aren't counted, often outweigh it.", "Where the asymmetry is near 1, Vzz's sign and axis say little."]}, "run_times": {"this_property": ["r²SCAN single point with electric field gradients (16 atoms, 245 k-points): 8 s on 16 vCPUs (AMD EPYC).", "r²SCAN single point (16 atoms, 245 k-points): 12 s on 16 vCPUs (AMD EPYC).", "Together these used 5.3 vCPU-minutes."]}}